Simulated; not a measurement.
{"formula": "La5Sc4In4", "space_group": "I4/m", "property": "magnetic ground state among collinear orders", "method": {"name": "r²SCAN", "program": "dft", "known_error": "On metals with no moment on V to Ni or in an f shell in our tests, it told rightly whether a magnet has a net moment or is an antiferromagnet in 4 of 7, gave moments to 7 of 18 that have no magnetic order, and made weak magnets' moments several times too large. Its competing phases and elements may have used any of our builds. Put on one zero, their energies agreed within 0.13 meV per atom in nine of ten, but about one magnetic run in fifty ended in another state."}, "notes": ["The moments are spins alone, and a site's is that within a sphere whose radius is about 0.4 of its atom's shortest bond.", "A label such as La1 counts that element's sites, in the structure's order.", "The polarisation is averaged over about 0.1 eV.", "r²SCAN can give a metal moments that are too large, or that the real one lacks, and can choose the wrong order."], "caution": "Some of these results are doubtful; see the notes after them.", "values": {"magnetic_order": "ferromagnetic", "kind_of_order_is_decided_in_this_method": true, "net_moment_μB_per_formula_unit": 6.88, "magnetisation_T": 0.2, "site_moments_μB": {"La1": 0.38, "La2": 0.28, "Sc": 0.5, "In": -0.05}, "spin_polarisation_at_fermi_level_percent": 67, "list_of_orders": [{"order": "parallel spins", "energy_meV_per_magnetic_atom": 0}, {"order": "parallel spins (0.2 μB on only 2/5 of the La and 0.3 μB on Sc)", "energy_meV_per_magnetic_atom": 12.9}, {"order": "parallel spins (no moment on Sc)", "energy_meV_per_magnetic_atom": 13.4}]}, "structure": {"cell": {"a": 13.035, "c": 4.739}, "sites": [["La", "2a", 0, 0, 0], ["La", "8h", 0.2948, 0.3664, 0], ["Sc", "8h", 0.1019, 0.5751, 0], ["In", "8h", 0.0568, 0.2555, 0]], "relaxed_in": "r²SCAN", "starting_structure": "a calculated one from the Alexandria database"}, "ground_state": {"method": "r²SCAN", "program": "dft", "energy_above_hull_meV_per_atom": 40}, "notes_on_the_results": {"notes": ["By their coarse meshes of k-points, the list's energies can be several meV off.", "This is the lowest state found from 12 collinear starts. The list's distances and energies, per La or Sc atom, are from rougher runs with fewer k-points, on the structure relaxed from parallel spins. With the two compared states relaxed and with the full k-points, the best other state lies 23 meV per La or Sc atom higher. The list leaves out further states, from +14.3 up."]}}